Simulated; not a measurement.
{"material": "AgMg(110) on Si₂N₂O(110) (sinoite structure)", "family": "metal films on ceramics with which they would react", "design": {"metal": "AgMg(110)", "substrate": "Si2N2O(110)"}, "interface": "AgMg(110) on Si₂N₂O(110) (sinoite structure)", "metal_structure": "caesium chloride", "model": "A clean film on a clean face, at 0 K. It is strained to a common cell with at least six of its atoms to a layer, and never to a smaller one or a multiple of that, even where the two lattices match, so it usually meets the face at many different sites. The work of adhesion is the work to part them, or twice the metal's surface energy if that is less. The contact angle follows from it by the Young–Dupré equation.", "method": "r²SCAN+rVV10 with PAW at 450 eV, in the DFT code. The learned potential PET-MAD searched for the face's reconstruction and the film's placing, and DFT relaxed the lowest that it found, with the ceramic's lower half held and the film's outer layers rigid. There is no dipole correction. Each material's crystal and surface energy, and an insulator's band edges, were calculated once beforehand, and aren't among this design's timed runs.", "check_against_measurements": {"summary": "This method failed its check. On 45 pairs that would react, changes in the work of adhesion were 1.3 J/m² from those of liquid drops, mostly read at second hand, where 0.45 was allowed and predicting none gives 0.94. Under half of the large changes had the right sign. The drops' works were divided by 0.78, for temperature. A real drop lies on the products of its reaction, while this film lies on the unreacted crystal. The angle was not scored, and the height and any barrier are unchecked.", "properties": {}}, "warnings": ["The film is perfectly ordered, and none of its elements is let gather at a face. Its contact angle is only formal."], "work_of_adhesion_J_per_m2": 1.94, "work_to_part_J_per_m2": 1.94, "work_to_part_before_sides_relax_J_per_m2": 3.76, "work_to_part_by_PET_MAD_J_per_m2": 1.8, "given_back_as_sides_relax_J_per_m2": {"film": 0.62, "ceramic": 1.2}, "contact_angle_degrees": 39, "metal_surface_energy_J_per_m2": 1.09, "ceramic_surface_energy_mean_of_both_faces_J_per_m2": 2.17, "first_layer_above_highest_ceramic_atom_angstrom": 1.76, "first_layer_to_nearest_ceramic_atom": {"Ag–N": {"least_angstrom": 3.21, "mean_angstrom": 3.47, "film_atoms": 5, "film_atoms_near_the_least": 4, "near_means_within_angstrom": 0.35}, "Ag–Si": {"least_angstrom": 2.45, "mean_angstrom": 2.73, "film_atoms": 5, "film_atoms_near_the_least": 3, "near_means_within_angstrom": 0.35}, "Ag–O": {"least_angstrom": 2.91, "mean_angstrom": 3.3, "film_atoms": 5, "film_atoms_near_the_least": 2, "near_means_within_angstrom": 0.35}, "Mg–N": {"least_angstrom": 2.06, "mean_angstrom": 2.16, "film_atoms": 5, "film_atoms_near_the_least": 5, "near_means_within_angstrom": 0.35}, "Mg–Si": {"least_angstrom": 2.84, "mean_angstrom": 2.91, "film_atoms": 5, "film_atoms_near_the_least": 5, "near_means_within_angstrom": 0.35}, "Mg–O": {"least_angstrom": 2.1, "mean_angstrom": 3.19, "film_atoms": 5, "film_atoms_near_the_least": 2, "near_means_within_angstrom": 0.35}}, "in_the_top_angstrom_of_a_cell_of_the_bare_face": "1 N, 1 Si and 1 O", "area_angstrom2": 75.8, "film_principal_strains": [0.0421, -0.0488], "angle_as_laid_between_film_shortest_in_plane_bond_and_face_shortest_repeat_degrees": 32.8, "k_mesh": [5, 2, 1], "electron_barrier_with_HSE06_edges_eV": 2.96, "ceramic_HSE06_gap_on_its_mesh_eV": 6.68, "barrier_range_over_the_middle_atoms_eV": 0.59, "barrier_definition": "The bulk's HSE06 conduction edge, lined up on the electrostatic potential at the slab's middle atoms, less the slab's r²SCAN+rVV10 Fermi level. The range is the span of those atoms' line-ups. That span is between single sites of a thin, relaxed slab, and isn't the mean's error. In 173 test designs the innermost atoms alone moved the mean by at most about 0.25 eV.", "bulk_HSE06_and_r2SCAN_edges_seconds_on_16_CPUs": 11, "crystals": ["Si₂N₂O is indexed in Cmc21, with a = 8.867 Å, b = 5.481 Å, c = 4.845 Å, as DFT relaxed it. It started from the Crystallography Open Database's entry 2000185, which PET-MAD relaxed first.", "AgMg is indexed in Pm-3m, with a = 3.288 Å, as DFT relaxed it. It started from the Crystallography Open Database's entry 1509456, which PET-MAD relaxed first."], "structure_relaxed_by_PET_MAD": {"cell_angstrom": [[4.845, 0.0, 0.0], [0.0, 15.636, 0.0], [0.0, 0.0, 28.072]], "elements": ["N", "N", "N", "Si", "Si", "Si", "O", "O", "O", "N", "N", "N", "Si", "Si", "Si", "Si", "Si", "Si", "N", "N", "N", "O", "O", "O", "Si", "Si", "Si", "N", "N", "N", "N", "N", "N", "Si", "Si", "Si", "O", "O", "O", "N", "N", "N", "Si", "Si", "Si", "Si", "Si", "Si", "N", "N", "N", "O", "O", "O", "Si", "Si", "Si", "N", "N", "N", "Mg", "Mg", "Mg", "Mg", "Mg", "Ag", "Ag", "Ag", "Ag", "Ag", "Mg", "Mg", "Mg", "Mg", "Mg", "Ag", "Ag", "Ag", "Ag", "Ag", "Mg", "Mg", "Mg", "Mg", "Mg", "Ag", "Ag", "Ag", "Ag", "Ag", "Mg", "Mg", "Mg", "Mg", "Mg", "Ag", "Ag", "Ag", "Ag", "Ag"], "positions_angstrom": [[0.734, 3.495, 5.5], [0.734, 8.707, 5.5], [0.734, 13.919, 5.5], [2.236, 3.856, 5.913], [2.236, 9.068, 5.913], [2.236, 14.28, 5.913], [2.818, 0.126, 6.029], [2.818, 5.338, 6.029], [2.818, 10.55, 6.029], [3.185, 2.692, 6.653], [3.185, 7.904, 6.653], [3.185, 13.117, 6.653], [0.035, 2.925, 6.9], [0.035, 8.137, 6.9], [0.035, 13.349, 6.9], [2.43, 1.242, 7.186], [2.43, 6.454, 7.186], [2.43, 11.666, 7.186], [0.75, 1.427, 7.472], [0.75, 6.64, 7.472], [0.75, 11.852, 7.472], [0.222, 4.005, 8.137], [0.222, 9.217, 8.137], [0.222, 14.43, 8.137], [4.843, 0.339, 8.589], [4.843, 5.551, 8.589], [4.843, 10.763, 8.589], [3.167, 0.718, 8.65], [3.167, 5.931, 8.65], [3.167, 11.143, 8.65], [0.743, 0.57, 10.112], [0.744, 5.743, 10.134], [0.746, 11.01, 10.141], [2.406, 1.006, 10.158], [2.409, 6.189, 10.187], [2.424, 11.391, 10.187], [2.58, 2.589, 10.519], [2.596, 7.736, 10.631], [2.682, 12.952, 10.619], [3.136, 5.166, 11.481], [3.17, 10.334, 11.35], [3.132, 15.63, 11.433], [0.025, 15.712, 11.573], [0.024, 5.302, 11.623], [0.01, 10.572, 11.641], [2.415, 3.566, 11.818], [2.42, 8.847, 11.832], [2.433, 13.998, 11.834], [0.748, 3.864, 12.214], [0.752, 9.123, 12.206], [0.754, 14.282, 12.134], [0.52, 1.225, 12.681], [0.484, 6.488, 12.704], [0.306, 11.718, 12.78], [4.838, 2.731, 13.33], [4.848, 8.033, 13.334], [4.821, 13.251, 13.339], [3.134, 2.783, 13.148], [3.14, 8.175, 13.245], [3.155, 13.59, 13.293], [7.147, 6.274, 13.725], [7.607, 9.15, 15.147], [7.44, 12.992, 15.166], [7.222, 16.399, 13.528], [7.584, 18.878, 15.208], [5.302, 7.669, 15.734], [5.138, 11.187, 15.57], [5.158, 14.412, 15.634], [5.233, 17.428, 15.657], [5.186, 20.335, 15.577], [5.158, 6.305, 18.021], [5.16, 9.532, 17.858], [5.176, 12.617, 17.91], [5.185, 15.801, 17.983], [4.887, 18.89, 17.95], [7.592, 8.089, 17.818], [7.584, 11.064, 17.282], [7.615, 14.008, 17.881], [7.642, 16.214, 16.3], [7.625, 21.378, 16.409], [7.471, 6.364, 20.247], [7.471, 9.491, 20.247], [7.471, 12.618, 20.247], [7.471, 15.746, 20.247], [7.471, 18.873, 20.247], [5.048, 7.928, 20.248], [5.048, 11.055, 20.248], [5.048, 14.182, 20.248], [5.048, 17.309, 20.248], [5.048, 20.437, 20.248], [5.048, 6.364, 22.572], [5.048, 9.491, 22.572], [5.048, 12.618, 22.572], [5.048, 15.746, 22.572], [5.048, 18.873, 22.572], [7.471, 7.928, 22.572], [7.471, 11.055, 22.572], [7.471, 14.182, 22.572], [7.471, 17.309, 22.572], [7.471, 20.437, 22.572]]}, "structure_relaxed_by_DFT": {"cell_angstrom": [[4.845, 0.0, 0.0], [0.0, 15.636, 0.0], [0.0, 0.0, 28.072]], "elements": ["N", "N", "N", "Si", "Si", "Si", "O", "O", "O", "N", "N", "N", "Si", "Si", "Si", "Si", "Si", "Si", "N", "N", "N", "O", "O", "O", "Si", "Si", "Si", "N", "N", "N", "N", "N", "N", "Si", "Si", "Si", "O", "O", "O", "N", "N", "N", "Si", "Si", "Si", "Si", "Si", "Si", "N", "N", "N", "O", "O", "O", "Si", "Si", "Si", "N", "N", "N", "Mg", "Mg", "Mg", "Mg", "Mg", "Ag", "Ag", "Ag", "Ag", "Ag", "Mg", "Mg", "Mg", "Mg", "Mg", "Ag", "Ag", "Ag", "Ag", "Ag", "Mg", "Mg", "Mg", "Mg", "Mg", "Ag", "Ag", "Ag", "Ag", "Ag", "Mg", "Mg", "Mg", "Mg", "Mg", "Ag", "Ag", "Ag", "Ag", "Ag"], "positions_angstrom": [[0.734, 3.495, 5.5], [0.734, 8.707, 5.5], [0.734, 13.919, 5.5], [2.236, 3.856, 5.913], [2.236, 9.068, 5.913], [2.236, 14.28, 5.913], [2.818, 0.126, 6.029], [2.818, 5.338, 6.029], [2.818, 10.55, 6.029], [3.185, 2.692, 6.653], [3.185, 7.904, 6.653], [3.185, 13.117, 6.653], [0.035, 2.925, 6.9], [0.035, 8.137, 6.9], [0.035, 13.349, 6.9], [2.43, 1.242, 7.186], [2.43, 6.454, 7.186], [2.43, 11.666, 7.186], [0.75, 1.427, 7.472], [0.75, 6.64, 7.472], [0.75, 11.852, 7.472], [0.222, 4.005, 8.137], [0.222, 9.217, 8.137], [0.222, 14.43, 8.137], [4.843, 0.339, 8.589], [4.843, 5.551, 8.589], [4.843, 10.763, 8.589], [3.167, 0.718, 8.65], [3.167, 5.931, 8.65], [3.167, 11.143, 8.65], [0.746, 0.554, 10.105], [0.746, 5.744, 10.127], [0.742, 11.006, 10.131], [2.407, 0.999, 10.168], [2.412, 6.184, 10.197], [2.418, 11.392, 10.192], [2.582, 2.578, 10.517], [2.608, 7.731, 10.628], [2.685, 12.955, 10.603], [3.145, 5.142, 11.436], [3.162, 10.325, 11.339], [3.137, 15.617, 11.424], [0.031, 15.698, 11.575], [0.025, 5.292, 11.62], [0.005, 10.558, 11.636], [2.416, 3.563, 11.82], [2.406, 8.839, 11.836], [2.436, 13.987, 11.841], [0.747, 3.852, 12.193], [0.732, 9.1, 12.176], [0.76, 14.27, 12.125], [0.526, 1.224, 12.652], [0.461, 6.483, 12.692], [0.313, 11.712, 12.747], [4.845, 2.727, 13.342], [4.83, 8.03, 13.348], [4.842, 13.238, 13.362], [3.136, 2.787, 13.147], [3.118, 8.192, 13.258], [3.165, 13.569, 13.287], [7.056, 6.35, 13.872], [7.619, 9.229, 15.169], [7.453, 12.984, 15.182], [7.204, 16.404, 13.56], [7.585, 18.877, 15.238], [5.33, 7.738, 15.733], [5.114, 11.154, 15.597], [5.196, 14.424, 15.622], [5.23, 17.437, 15.651], [5.202, 20.354, 15.581], [5.146, 6.321, 17.988], [5.128, 9.544, 17.868], [5.138, 12.63, 17.896], [5.162, 15.83, 17.944], [4.871, 18.897, 17.928], [7.563, 8.096, 17.816], [7.553, 11.076, 17.349], [7.579, 14.014, 17.889], [7.639, 16.162, 16.242], [7.636, 21.374, 16.458], [7.471, 6.374, 20.233], [7.471, 9.502, 20.233], [7.471, 12.629, 20.233], [7.471, 15.756, 20.233], [7.471, 18.884, 20.233], [5.048, 7.938, 20.233], [5.048, 11.065, 20.233], [5.048, 14.193, 20.233], [5.048, 17.32, 20.233], [5.048, 20.447, 20.233], [5.048, 6.374, 22.557], [5.048, 9.502, 22.557], [5.048, 12.629, 22.557], [5.048, 15.756, 22.557], [5.048, 18.884, 22.557], [7.471, 7.938, 22.557], [7.471, 11.065, 22.557], [7.471, 14.193, 22.557], [7.471, 17.32, 22.557], [7.471, 20.447, 22.557]]}, "notes_on_the_results": {"warnings": ["In every placing that PET-MAD tried, some atom left its layer, so this interface is not abrupt.", "By PET-MAD's energies of known phases, these two would react, by 0.16 eV an atom. This is their contact before any new phase has grown."]}, "run_times": ["search of a film's placings with PET-MAD (100 atoms): 98 s on 16 vCPUs (AMD EPYC).", "r²SCAN+rVV10 relaxation of a slab, 6 runs (40 to 100 atoms): 34 to 2,162 s each on 16 vCPUs (AMD EPYC, Intel Xeon).", "r²SCAN+rVV10 levels of a slab (100 atoms): 44 s on 16 vCPUs (AMD EPYC)."]}